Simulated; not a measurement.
{"subject": "A step of wet etching: the Si–N bond of Si(NH₂)₂F–NH₂, attacked in water by HF₂⁻, with 3 further water molecules", "context": "The cluster is a free molecule that stands for one site of silicon nitride, with no lattice to hold it. The etchant is met in buffered and dilute HF. Clusters and etchants are crossed systematically, so this needn't be a workable etch, and one step's rate isn't a film's etch rate.", "cluster_smiles": "N[Si:1](N)(F)[NH2:2]", "etchant_smiles": "[F-:3].F", "numbered_atoms": "1 is the centre, 2 leaves it, and 3 or an atom like it attacks. Protons on N, O, S and halogens are free to move, so the names are of the starting forms.", "total_charge": -1, "method": {"search": "A learned potential (OrbMol-v2), with a correction for the solvent that we fitted to DFT, searched at random for the complexes, intermediates and saddles, with protons passing directly or by way of the other molecules. It kept only paths on which the named etchant breaks the named bond, though a water may bind the centre too, and which leave the cluster's other bonds whole. So an attack by another of the molecules, on another bond or on a capping group may be faster. Most of that search ran on a quicker network that we taught to copy the potential, which then refined the lowest. All structures are closed shells, so no path by way of radicals, or of the solid's own electrons and holes, was searched.", "structures_and_vibrations": "B3LYP-D4 in PySCF, in a C-PCM continuum of water with SMD's radii (but at least 2 Å for metals), then converged the lowest candidates, followed each saddle downhill to both its ends by relaxations in short steps, and gave the vibrations, by differences of its forces. Its basis is def2-SVP on H to F, and def2-TZVP on heavier atoms without the main groups' f functions, with diffuse functions on N, chalcogens and halogens. Every structure, vibration and energy here is from DFT or beyond. ", "energies": "Final energies are single points by PySCF, in the def2-TZVPD basis with density fitting, in SMD's continuum of water at 25 °C, with SMD18's radii for Br and I and at least 2 Å for each metal. Elements past Kr have def2's scalar-relativistic core potentials, and there is no other relativity, no spin–orbit coupling and no counterpoise correction. The second continuum is C-PCM, with 1.2 times the van der Waals radii (1.32 Å for H, and at least 2.4 Å for metals) and no surface tensions. The values in a vacuum are on the same structures. There most ions with two or more negative charges don't bind their last electrons, which only the basis holds in. CCSD(T) is a composite estimate of its basis limit in a vacuum, with ωB97M-V's solvation energy added: Hartree–Fock in quadruple zeta, MP2's correlation extrapolated from triple and quadruple zeta (both by PySCF), and Psi4's DLPNO-CCSD(T) less its local MP2 in triple zeta, with its normal cut-offs, but for a tight one on pairs and looser ones on triples. The bases are jun-cc-pV(n+d)Z for H, B to F and Al to Cl, cc-pwCVnZ for the d block, and aug-cc-pwCVnZ less its highest diffuse shell for the heavier p block, with core potentials from Cu on. The d block's outer cores and the heavier p block's d shells are correlated, and other cores are frozen. On 14 small reactions of ours, the local approximation was 0.014 eV (0.6% of their mean size) from canonical CCSD(T) on average, and at most 0.04 eV (3%), and bound every complex a little too weakly.", "charges_and_bond_orders": "Charges, Wiberg's bond orders (both in intrinsic atomic orbitals) and frontier levels are ωB97M-V's in SMD. Atoms are numbered by their lines in that point's own structure, and angles are in degrees.", "free_energies": "A free energy adds to each method's energy the zero-point and thermal terms of a rigid rotor and harmonic oscillator, with Grimme's free-rotor entropy for soft modes, at 1 mol/L. Each state is the lowest arrangement that was found for it, with no symmetry number or entropy of conformers, so values are for one bond. Changes of conformer and of hydrogen bonds, the moves of protons away from an intermediate's centre or within the reactants' and products' complexes, and a metal's uptake of water are all taken to be fast.", "barriers_and_rates": "The barrier is the largest rise in free energy along the path, from the separate reactants, their complex, or any intermediate that is reached before that rise's top. B3LYP-D4, with estimated thermal terms, judges which minima off the path are so reached. But where such a minimum seemed deep enough to raise the barrier, and its way in lay within about 30 kJ/mol of that top, ωB97M-V at 25 °C settles it for all methods. Every method's barrier is along the path that is lowest by ωB97M-V, which needn't be its own lowest. Rates are Eyring's, with no tunnelling or recrossing. The continuum is that of pure water at 25 °C at every temperature, which is a rough stand-in for a hot or concentrated bath, and its own entropy is counted in the energy. Bringing molecules together costs a gas's entropy here, so a barrier from the separate reactants probably grows too fast with temperature, by roughly 15 kJ/mol in 100 K, and these rates give no reliable activation energy."}, "known_errors": "These calculations missed their check against measurements, in every method. On 31 measured rates of molecules in water, ωB97M-V's barriers are 13 kJ/mol (17%) off on average, which is over a hundredfold in rate. It orders 49 of 53 clearly different pairs of molecules' rates rightly, but its differences are about as far off as the measured ones are large. Against 19 etch rates of Si, Ge and their compounds, each taken as one site's barrier, it's 27 kJ/mol (30%) off, and orders only 16 of 21 clear pairs rightly, so it doesn't predict selectivities. Its 22 activation energies are 30 kJ/mol (51%) too low on average. No molecule tested an oxidation, fluoride's attack on Si, or any bond of Si or Ge but Si–O, and nothing tested HfO₂, ZrO₂, a low-k film or any III–V compound but AlN. For Si–N bonds, ωB97M-V's barriers are 38 kJ/mol (40%) too low on average against six etch rates of silicon nitride, and they wrongly make it faster than silica in dilute HF. In our own tests, three new searches in place of the one, with an earlier and less thorough way of following them up, moved 102 barriers by 4 kJ/mol (6%) on average, 13 of them by over 10, and by at most 26. Converging and vibrating the structures again in a triple-zeta basis on every atom moved 21 smaller cases' barriers by 1.2 kJ/mol (1.4%) on average, and by at most 4. The forces leave out the grid's response. Adding it, on a finer grid, moved 34 structures' free energies by 0.3 kJ/mol on average (0.4% of a typical barrier), and by at most 3.", "separate_reactants": {"about": "The zero of every level is the cluster alone at 1 mol/L, and the etchant together with its waters at 1 mol/L, each in the continuum. The etchant's waters are arranged as in a further search, for forms with fewer hydrogen bonds, whose softer vibrations lower the free energy. ", "cluster": {"centre": "Si2", "centre's_charge": 1.85, "centre's_neighbours": [{"atoms": "Si2–N4", "group": "NH₂, which leaves", "length_ang": 1.7, "bond_order": 0.83, "charge": -1.06, "hydrogen_bonds_accepted": 0}, {"atoms": "Si2–N1", "group": "NH₂", "length_ang": 1.697, "bond_order": 0.84, "charge": -1.06, "hydrogen_bonds_accepted": 0, "angle_from_the_leaving_atom": 112}, {"atoms": "Si2–N3", "group": "NH₂", "length_ang": 1.704, "bond_order": 0.82, "charge": -1.07, "hydrogen_bonds_accepted": 0, "angle_from_the_leaving_atom": 115}, {"atoms": "Si2–F5", "group": "F", "length_ang": 1.645, "bond_order": 0.57, "charge": -0.61, "hydrogen_bonds_accepted": 0, "angle_from_the_leaving_atom": 101}], "highest_filled_eV": -9.662, "lowest_empty_eV": 0.86}, "etchant_with_its_waters": {"molecules": "HF₂⁻ + 3 H₂O", "highest_filled_eV": -11.33, "imaginary_modes_counted_as_real_per_cm": ["52i"]}}, "mechanism": "associative: the centre takes a new group, and the bond breaks afterwards", "lowest_path_found": [{"point": "the reactants' complex", "molecules": "SiH₇N₃F⁺ + 2 F⁻ + 3 H₂O", "free_energy_at_25_C_kJ_per_mol": {"ωB97M-V": 42.8, "PBE0-D3(BJ)": 34.5, "r²SCAN-D4": 27.1, "LC-ωPBE-D3(BJ)": 42.4, "CCSD(T)": 50.2, "ωB97M-V in C-PCM": 47.6}, "energy_without_thermal_terms_by_ωB97M-V_kJ_per_mol": -44.8, "centre": "Si2", "centre's_charge": 1.89, "centre's_neighbours": [{"atoms": "Si2–N5", "group": "NH₃, which leaves", "length_ang": 1.796, "bond_order": 0.59, "charge": -0.86, "hydrogen_bonds_accepted": 0}, {"atoms": "Si2–N1", "group": "NH₂", "length_ang": 1.669, "bond_order": 0.92, "charge": -1.06, "hydrogen_bonds_accepted": 0, "angle_from_the_leaving_atom": 105}, {"atoms": "Si2–N3", "group": "NH₂", "length_ang": 1.679, "bond_order": 0.89, "charge": -1.05, "hydrogen_bonds_accepted": 0, "angle_from_the_leaving_atom": 116}, {"atoms": "Si2–F4", "group": "F", "length_ang": 1.622, "bond_order": 0.61, "charge": -0.59, "hydrogen_bonds_accepted": 0, "angle_from_the_leaving_atom": 100}]}, {"point": "saddle 1", "what": "Between the two ends of its descents, Si2–F6 forms.", "unstable_mode_per_cm": "99i", "that_mode_mostly_changes": ["Si2–F6"], "free_energy_at_25_C_kJ_per_mol": {"ωB97M-V": 48.8, "PBE0-D3(BJ)": 48.3, "r²SCAN-D4": 37.6, "LC-ωPBE-D3(BJ)": 51.4, "CCSD(T)": 57.2, "ωB97M-V in C-PCM": 57.3}, "energy_without_thermal_terms_by_ωB97M-V_kJ_per_mol": -30.8, "centre": "Si2", "centre's_charge": 1.88, "centre's_neighbours": [{"atoms": "Si2–N5", "group": "NH₂, which leaves", "length_ang": 1.685, "bond_order": 0.88, "charge": -1.05, "hydrogen_bonds_accepted": 0}, {"atoms": "Si2–N1", "group": "NH₂", "length_ang": 1.684, "bond_order": 0.87, "charge": -1.06, "hydrogen_bonds_accepted": 0, "angle_from_the_leaving_atom": 122}, {"atoms": "Si2–N3", "group": "NH₃", "length_ang": 1.818, "bond_order": 0.56, "charge": -0.83, "hydrogen_bonds_accepted": 0, "angle_from_the_leaving_atom": 109}, {"atoms": "Si2–F4", "group": "F", "length_ang": 1.626, "bond_order": 0.6, "charge": -0.6, "hydrogen_bonds_accepted": 0, "angle_from_the_leaving_atom": 106}, {"atoms": "Si2–F6", "group": "F", "length_ang": 2.693, "bond_order": 0.07, "charge": -0.73, "hydrogen_bonds_accepted": 2, "angle_from_the_leaving_atom": 77}]}, {"point": "intermediate 1", "what": "an adduct", "molecules": "SiH₇N₃F₂ + F⁻ + 3 H₂O", "free_energy_at_25_C_kJ_per_mol": {"ωB97M-V": -22.6, "PBE0-D3(BJ)": -22.4, "r²SCAN-D4": -33.1, "LC-ωPBE-D3(BJ)": -19.7, "CCSD(T)": -22.3, "ωB97M-V in C-PCM": -13.4}, "energy_without_thermal_terms_by_ωB97M-V_kJ_per_mol": -112.3, "note": "It's the same molecule as intermediate 2, but for its conformer and any protons away from the centre, with a like group named as the one that leaves. So no saddle need be crossed between them.", "centre": "Si2", "centre's_charge": 1.86, "centre's_neighbours": [{"atoms": "Si2–N5", "group": "NH₂, which leaves", "length_ang": 1.735, "bond_order": 0.77, "charge": -1.01, "hydrogen_bonds_accepted": 1}, {"atoms": "Si2–N1", "group": "NH₃", "length_ang": 1.879, "bond_order": 0.5, "charge": -0.79, "hydrogen_bonds_accepted": 0, "angle_from_the_leaving_atom": 115}, {"atoms": "Si2–N3", "group": "NH₂", "length_ang": 1.709, "bond_order": 0.84, "charge": -1.04, "hydrogen_bonds_accepted": 0, "angle_from_the_leaving_atom": 131}, {"atoms": "Si2–F4", "group": "F", "length_ang": 1.716, "bond_order": 0.48, "charge": -0.67, "hydrogen_bonds_accepted": 0, "angle_from_the_leaving_atom": 91}, {"atoms": "Si2–F7", "group": "F", "length_ang": 1.739, "bond_order": 0.45, "charge": -0.64, "hydrogen_bonds_accepted": 1, "angle_from_the_leaving_atom": 91}], "imaginary_modes_counted_as_real_per_cm": ["15i"]}, {"point": "intermediate 2", "what": "an adduct", "molecules": "SiH₇N₃F₂ + F⁻ + 3 H₂O", "free_energy_at_25_C_kJ_per_mol": {"ωB97M-V": -23.3, "PBE0-D3(BJ)": -23.1, "r²SCAN-D4": -33.7, "LC-ωPBE-D3(BJ)": -20.4, "CCSD(T)": -23.1, "ωB97M-V in C-PCM": -14.2}, "energy_without_thermal_terms_by_ωB97M-V_kJ_per_mol": -112.1, "note": "It's the same molecule as intermediate 1, but for its conformer and any protons away from the centre, with a like group named as the one that leaves. So no saddle need be crossed between them.", "centre": "Si2", "centre's_charge": 1.86, "centre's_neighbours": [{"atoms": "Si2–N5", "group": "NH₃, which leaves", "length_ang": 1.879, "bond_order": 0.5, "charge": -0.79, "hydrogen_bonds_accepted": 0}, {"atoms": "Si2–N1", "group": "NH₂", "length_ang": 1.735, "bond_order": 0.77, "charge": -1.01, "hydrogen_bonds_accepted": 1, "angle_from_the_leaving_atom": 114}, {"atoms": "Si2–N3", "group": "NH₂", "length_ang": 1.709, "bond_order": 0.84, "charge": -1.04, "hydrogen_bonds_accepted": 0, "angle_from_the_leaving_atom": 115}, {"atoms": "Si2–F4", "group": "F", "length_ang": 1.716, "bond_order": 0.48, "charge": -0.67, "hydrogen_bonds_accepted": 0, "angle_from_the_leaving_atom": 88}, {"atoms": "Si2–F6", "group": "F", "length_ang": 1.739, "bond_order": 0.45, "charge": -0.64, "hydrogen_bonds_accepted": 1, "angle_from_the_leaving_atom": 86}], "imaginary_modes_counted_as_real_per_cm": ["8i"]}, {"point": "saddle 2", "what": "Between the two ends of its descents, Si2–N5 breaks.", "unstable_mode_per_cm": "95i", "that_mode_mostly_changes": ["Si2–N5"], "free_energy_at_25_C_kJ_per_mol": {"ωB97M-V": -2.1, "PBE0-D3(BJ)": 1.7, "r²SCAN-D4": -8.6, "LC-ωPBE-D3(BJ)": 7.9, "CCSD(T)": -2.4, "ωB97M-V in C-PCM": 3.2}, "energy_without_thermal_terms_by_ωB97M-V_kJ_per_mol": -67.0, "centre": "Si2", "centre's_charge": 1.95, "centre's_neighbours": [{"atoms": "Si2–N5", "group": "NH₃, which leaves", "length_ang": 3.173, "bond_order": 0.05, "charge": -0.87, "hydrogen_bonds_accepted": 0}, {"atoms": "Si2–N1", "group": "NH₂", "length_ang": 1.7, "bond_order": 0.81, "charge": -1.04, "hydrogen_bonds_accepted": 1, "angle_from_the_leaving_atom": 73}, {"atoms": "Si2–N3", "group": "NH₂", "length_ang": 1.679, "bond_order": 0.87, "charge": -1.07, "hydrogen_bonds_accepted": 0, "angle_from_the_leaving_atom": 79}, {"atoms": "Si2–F4", "group": "F", "length_ang": 1.627, "bond_order": 0.6, "charge": -0.59, "hydrogen_bonds_accepted": 1, "angle_from_the_leaving_atom": 174}, {"atoms": "Si2–F6", "group": "F", "length_ang": 1.614, "bond_order": 0.62, "charge": -0.58, "hydrogen_bonds_accepted": 0, "angle_from_the_leaving_atom": 76}], "other_imaginary_modes_counted_as_real_per_cm": ["50i"]}, {"point": "the products' complex", "molecules": "SiH₆N₂OF₂ + NH₃ + F⁻ + 2 H₂O", "free_energy_at_25_C_kJ_per_mol": {"ωB97M-V": -57.2, "PBE0-D3(BJ)": -57.1, "r²SCAN-D4": -72.2, "LC-ωPBE-D3(BJ)": -52.7, "CCSD(T)": -56.1, "ωB97M-V in C-PCM": -55.2}, "energy_without_thermal_terms_by_ωB97M-V_kJ_per_mol": -154.3, "centre": "Si2", "centre's_charge": 1.9, "centre's_neighbours": [{"atoms": "Si2–N5", "group": "NH₃, which leaves", "length_ang": 3.851, "bond_order": 0, "charge": -0.83, "hydrogen_bonds_accepted": 1}, {"atoms": "Si2–N1", "group": "NH₃", "length_ang": 1.964, "bond_order": 0.43, "charge": -0.79, "hydrogen_bonds_accepted": 0}, {"atoms": "Si2–N3", "group": "NH₂", "length_ang": 1.728, "bond_order": 0.78, "charge": -1.03, "hydrogen_bonds_accepted": 1}, {"atoms": "Si2–F4", "group": "F", "length_ang": 1.703, "bond_order": 0.51, "charge": -0.65, "hydrogen_bonds_accepted": 0}, {"atoms": "Si2–F6", "group": "F", "length_ang": 1.655, "bond_order": 0.56, "charge": -0.61, "hydrogen_bonds_accepted": 0}, {"atoms": "Si2–O10", "group": "OH", "length_ang": 1.655, "bond_order": 0.74, "charge": -0.92, "hydrogen_bonds_accepted": 1}], "imaginary_modes_counted_as_real_per_cm": ["21i"]}], "barrier": {"at_25_C_kJ_per_mol": {"ωB97M-V": 48.8, "PBE0-D3(BJ)": 48.3, "r²SCAN-D4": 37.6, "LC-ωPBE-D3(BJ)": 51.4, "CCSD(T)": 57.2, "ωB97M-V in C-PCM": 57.3}, "range_over_the_methods_kJ_per_mol": 19.7, "that_range_as_percent_of_ωB97M-V's_barrier": 40, "by_ωB97M-V_it_runs": "from the separate reactants to saddle 1", "its_parts_by_ωB97M-V_kJ_per_mol": {"energy_in_a_vacuum": -29.1, "the_continuum": -1.7, "zero_point_energy": 20.5, "thermal_enthalpy": -6.0, "minus_T_times_entropy": 65.1}, "the_same_rise_by_the_structures'_B3LYP-D4_kJ_per_mol": 48.0}, "rates": [{"celsius": 25, "barrier_by_ωB97M-V_kJ_per_mol": 48.8, "log10_of_the_rate_per_second_with_1_mol_per_L_of_etchant": {"ωB97M-V": 4.2, "PBE0-D3(BJ)": 4.3, "r²SCAN-D4": 6.2, "LC-ωPBE-D3(BJ)": 3.8, "CCSD(T)": 2.8, "ωB97M-V in C-PCM": 2.8}, "log10_of_the_dilute_rate_constant_from_the_separate_reactants_by_ωB97M-V_L_per_mol_s": 4.2}, {"celsius": 80, "barrier_by_ωB97M-V_kJ_per_mol": 60.5, "log10_of_the_rate_per_second_with_1_mol_per_L_of_etchant": {"ωB97M-V": 3.9, "PBE0-D3(BJ)": 4.0, "r²SCAN-D4": 5.6, "LC-ωPBE-D3(BJ)": 3.5, "CCSD(T)": 2.7, "ωB97M-V in C-PCM": 2.7}}], "another_path": {"mechanism": "associative: the centre takes a new group, and the bond breaks afterwards", "points": ["the reactants' complex", {"point": "saddle 3", "what": "Between the two ends of its descents, Si2–F6 forms.", "unstable_mode_per_cm": "110i", "that_mode_mostly_changes": ["Si2–F6"], "free_energy_at_25_C_kJ_per_mol": {"ωB97M-V": 52.9, "PBE0-D3(BJ)": 49.6, "r²SCAN-D4": 39.9, "LC-ωPBE-D3(BJ)": 53.6, "CCSD(T)": 60.3, "ωB97M-V in C-PCM": 66.3}, "energy_without_thermal_terms_by_ωB97M-V_kJ_per_mol": -30.7, "centre": "Si2", "centre's_charge": 1.89, "centre's_neighbours": [{"atoms": "Si2–N5", "group": "NH₃, which leaves", "length_ang": 1.81, "bond_order": 0.58, "charge": -0.83, "hydrogen_bonds_accepted": 0}, {"atoms": "Si2–N1", "group": "NH₂", "length_ang": 1.698, "bond_order": 0.84, "charge": -1.03, "hydrogen_bonds_accepted": 1, "angle_from_the_leaving_atom": 109}, {"atoms": "Si2–N3", "group": "NH₂", "length_ang": 1.682, "bond_order": 0.88, "charge": -1.05, "hydrogen_bonds_accepted": 0, "angle_from_the_leaving_atom": 114}, {"atoms": "Si2–F4", "group": "F", "length_ang": 1.62, "bond_order": 0.62, "charge": -0.59, "hydrogen_bonds_accepted": 0, "angle_from_the_leaving_atom": 101}, {"atoms": "Si2–F6", "group": "F", "length_ang": 2.757, "bond_order": 0.06, "charge": -0.73, "hydrogen_bonds_accepted": 2, "angle_from_the_leaving_atom": 67}]}, "intermediate 2", "saddle 2", "the products' complex"], "barrier_at_25_C_kJ_per_mol": {"ωB97M-V": 52.9, "PBE0-D3(BJ)": 49.6, "r²SCAN-D4": 39.9, "LC-ωPBE-D3(BJ)": 53.6, "CCSD(T)": 60.3, "ωB97M-V in C-PCM": 66.3}}, "ways_into_side_wells": [{"from": "the reactants' complex", "to": "an adduct", "point": "saddle 4", "what": "Between the two ends of its descents, Si2–O10 forms.", "unstable_mode_per_cm": "90i", "that_mode_mostly_changes": ["Si2–O10"], "free_energy_at_25_C_kJ_per_mol": {"ωB97M-V": 56.6, "PBE0-D3(BJ)": 54.0, "r²SCAN-D4": 43.2, "LC-ωPBE-D3(BJ)": 59.0, "CCSD(T)": 65.2, "ωB97M-V in C-PCM": 63.1}, "energy_without_thermal_terms_by_ωB97M-V_kJ_per_mol": -26.0, "centre": "Si2", "centre's_charge": 1.88, "centre's_neighbours": [{"atoms": "Si2–N5", "group": "NH₂, which leaves", "length_ang": 1.683, "bond_order": 0.87, "charge": -1.06, "hydrogen_bonds_accepted": 0}, {"atoms": "Si2–N1", "group": "NH₂", "length_ang": 1.679, "bond_order": 0.88, "charge": -1.07, "hydrogen_bonds_accepted": 0, "angle_from_the_leaving_atom": 125}, {"atoms": "Si2–N3", "group": "NH₃", "length_ang": 1.83, "bond_order": 0.55, "charge": -0.83, "hydrogen_bonds_accepted": 0, "angle_from_the_leaving_atom": 109}, {"atoms": "Si2–F4", "group": "F", "length_ang": 1.625, "bond_order": 0.61, "charge": -0.6, "hydrogen_bonds_accepted": 0, "angle_from_the_leaving_atom": 104}, {"atoms": "Si2–O10", "group": "OH₂", "length_ang": 2.867, "bond_order": 0.07, "charge": -0.85, "hydrogen_bonds_accepted": 0, "angle_from_the_leaving_atom": 72}]}], "net_reaction": {"about": "That bond's reaction with the neutral reagent, between separate molecules in the continuum with no explicit water, each at 1 mol/L but for water, which is pure. Against eight measured equilibria, ωB97M-V's net reactions are 28 kJ/mol (109%) too favourable for the four in which HF replaces a borate's OH, and 6 (47%) off on average for the rest. Against the NBS tables (Wagman et al., J. Phys. Chem. Ref. Data 11, Suppl. 2, 1982), ωB97M-V in SMD hydrates a lone HF 14 kJ/mol (43%) too weakly, and a water 4 kJ/mol (16%) too strongly, which by itself makes the side with HF too high.", "smiles": "F + N[Si](N)(N)F >> N + N[Si](N)(F)F", "free_energy_at_25_C_kJ_per_mol": {"ωB97M-V": -84.9, "PBE0-D3(BJ)": -81.5, "r²SCAN-D4": -90.4, "LC-ωPBE-D3(BJ)": -81.0, "CCSD(T)": -86.1, "ωB97M-V in C-PCM": -86.8}, "energy_without_thermal_terms_by_ωB97M-V_kJ_per_mol": -87.7}, "other_saddles_or_held_points": {"about": "These are the structures' own B3LYP-D4 energies, with no thermal terms, above the reactants' complex. None is on the paths above.", "list": [{"between": ["the products' complex", "an adduct"], "is_a_saddle": true, "energy_kJ_per_mol": -29.8, "changing_bonds_ang": ["Si–N 2.84"]}, {"between": ["an adduct", "an adduct"], "is_a_saddle": true, "energy_kJ_per_mol": -15.2, "changing_bonds_ang": ["Si–F 2.58"]}, {"between": ["intermediate 1", "an adduct"], "is_a_saddle": true, "energy_kJ_per_mol": 9.9, "changing_bonds_ang": ["N–H 1.34", "F–H 1.13", "O–H 1.22", "O–H 1.18"]}, {"between": ["an adduct", "an adduct"], "is_a_saddle": true, "energy_kJ_per_mol": 13.5, "changing_bonds_ang": ["N–H 1.32", "O–H 1.20"]}, {"between": ["an adduct", "an adduct"], "is_a_saddle": true, "energy_kJ_per_mol": 17.7, "changing_bonds_ang": ["N–H 1.29", "F–H 1.35", "O–H 1.07", "O–H 1.22"]}, {"between": ["intermediate 1", "an adduct"], "is_a_saddle": true, "energy_kJ_per_mol": 20.1, "changing_bonds_ang": ["Si–O 2.64"]}, {"between": ["the reactants' complex", "an adduct"], "is_a_saddle": true, "energy_kJ_per_mol": 37.0, "changing_bonds_ang": ["Si–F 2.43"]}, {"between": ["an adduct", "an adduct"], "is_a_saddle": true, "energy_kJ_per_mol": 42.1, "changing_bonds_ang": ["N–H 2.12", "O–H 2.12"]}]}, "starts_in_the_search": 8588, "series": ["Si–NH₂, with NH₂ or F on the centre, in which what changes is the number of F groups on the centre", "Si(NH₂)₂F–NH₂ with each etchant"], "structures_ang": {"the separate cluster": ["N -1.068 -1.245 0.140", "Si -0.174 0.197 0.109", "N 1.310 -0.103 0.890", "N -0.053 0.845 -1.459", "F -0.991 1.392 0.891", "H -2.045 -1.271 -0.142", "H -0.846 -1.994 0.792", "H 2.080 0.554 0.775", "H 1.338 -0.533 1.813", "H 0.386 0.311 -2.205", "H 0.062 1.846 -1.604"], "the reactants' complex": ["N 0.669 1.432 1.314", "Si 1.474 1.449 -0.148", "N 3.119 1.147 0.001", "F 1.372 2.806 -1.031", "N 0.558 0.321 -1.205", "F 0.339 -2.148 -0.337", "F -2.028 0.708 -1.320", "O -2.013 -1.954 -1.658", "O -2.245 0.533 1.300", "O -0.946 -1.882 1.883", "H 1.060 1.856 2.152", "H -0.332 1.223 1.399", "H 3.482 0.432 0.627", "H 3.794 1.418 -0.711", "H 0.931 0.301 -2.161", "H 0.565 -0.686 -0.846", "H -0.484 0.565 -1.286", "H -2.111 -0.974 -1.575", "H -1.160 -2.129 -1.195", "H -1.860 -0.349 1.506", "H -2.211 0.600 0.310", "H -1.540 -2.644 1.948", "H -0.432 -2.025 1.034"], "saddle 1": ["N -0.840 0.161 -1.166", "Si -1.312 -0.484 0.316", "N 0.057 -1.199 1.274", "F -2.089 -1.860 -0.066", "N -2.343 0.352 1.353", "F 0.270 1.449 1.321", "F 2.052 -1.785 -0.295", "O 2.529 0.855 0.016", "O 0.935 -1.922 -2.627", "O -0.386 3.429 -0.187", "H -0.510 1.124 -1.194", "H -0.315 -0.435 -1.814", "H -0.225 -1.969 1.891", "H 0.437 -0.431 1.849", "H -2.031 1.236 1.749", "H -3.350 0.324 1.204", "H 0.865 -1.530 0.650", "H 1.705 1.112 0.499", "H 2.419 -0.112 -0.144", "H 0.441 -2.754 -2.651", "H 1.382 -1.913 -1.733", "H -0.112 2.676 0.414", "H 0.423 3.676 -0.657"], "intermediate 1": ["N 0.753 -0.515 -0.705", "Si -0.429 -1.613 0.258", "N -0.898 -3.039 -0.560", "F 0.947 -2.377 0.943", "N -0.893 -0.988 1.809", "F 0.862 2.151 -0.072", "F -1.703 -0.712 -0.508", "O -1.748 2.089 -0.538", "O 0.638 1.374 2.457", "O 2.374 2.727 -2.119", "H 0.773 0.487 -0.392", "H 1.717 -0.857 -0.661", "H -1.763 -3.109 -1.086", "H -0.462 -3.937 -0.382", "H 1.770 2.827 -2.869", "H -0.607 -1.519 2.629", "H 0.774 1.750 1.554", "H 1.783 2.522 -1.344", "H -1.865 1.121 -0.541", "H 0.491 -0.485 -1.696", "H -1.846 -0.649 1.920", "H 0.110 0.559 2.272", "H -0.778 2.193 -0.371"], "intermediate 2": ["N 0.956 0.887 1.833", "Si 1.612 0.441 0.290", "N 3.221 0.127 -0.195", "F 1.721 2.088 -0.179", "N 0.330 0.216 -1.065", "F 1.355 -1.241 0.647", "F -2.255 -0.338 -0.340", "O -3.142 -0.379 -2.791", "O -1.179 -2.395 0.937", "O -1.878 1.400 1.631", "H 0.971 0.191 2.575", "H 1.210 1.803 2.199", "H 3.865 0.867 -0.454", "H 3.676 -0.766 -0.041", "H 0.277 1.030 -1.684", "H 0.566 -0.590 -1.654", "H -0.645 0.034 -0.720", "H -2.810 -0.387 -1.853", "H -2.919 -1.254 -3.140", "H -1.655 -1.666 0.466", "H -0.250 -2.098 0.912", "H -2.122 0.779 0.903", "H -0.906 1.250 1.725"], "saddle 2": ["N -0.648 -1.955 -0.664", "Si -0.946 -1.130 0.792", "N -0.580 0.504 0.917", "F 0.007 -1.923 1.845", "N -2.894 0.109 -1.385", "F -2.424 -1.362 1.395", "F 2.185 1.027 0.263", "O 1.867 3.600 0.394", "O 1.854 -0.741 -1.677", "O 2.719 -0.616 2.229", "H -1.273 -1.697 -1.429", "H -0.506 -2.965 -0.632", "H 0.374 0.807 0.679", "H -1.275 1.201 0.662", "H -3.399 0.675 -0.698", "H -2.439 0.770 -2.019", "H 1.495 3.867 -0.459", "H 1.992 2.613 0.320", "H 2.007 -0.057 -0.976", "H -3.609 -0.372 -1.936", "H 1.036 -1.198 -1.381", "H 1.928 -1.175 2.273", "H 2.528 0.019 1.488"], "the products' complex": ["N -0.095 -1.946 0.645", "Si 0.524 -0.194 1.282", "N -1.063 0.123 1.887", "F 1.108 1.285 1.895", "N 2.072 2.510 -0.980", "F 1.615 -1.028 2.204", "F -2.059 -1.811 -1.318", "O 0.042 -0.974 -2.640", "O -2.715 0.587 -0.510", "O 1.024 0.114 -0.264", "H -0.420 -2.548 1.408", "H 0.481 -0.570 -1.859", "H -1.185 0.886 2.549", "H -1.712 -0.634 2.093", "H -2.175 0.606 0.310", "H -2.521 -0.322 -0.869", "H 1.438 3.283 -0.763", "H 0.671 -2.452 0.192", "H -0.798 -1.325 -2.241", "H -0.867 -1.893 -0.058", "H 2.956 2.719 -0.509", "H 2.258 2.558 -1.985", "H 1.419 1.025 -0.469"], "saddle 3": ["N -0.384 0.731 1.162", "Si 0.918 0.955 0.096", "N 2.475 0.486 0.525", "F 1.034 2.550 -0.156", "N 0.421 0.389 -1.550", "F 0.457 -1.761 -0.014", "F -2.106 0.465 -2.140", "O -2.110 -1.844 -0.734", "O -2.753 1.954 -0.075", "O 1.489 -2.442 2.245", "H -0.305 1.188 2.073", "H -0.687 -0.235 1.285", "H 3.293 0.955 0.139", "H 2.675 -0.471 0.804", "H 0.983 0.805 -2.301", "H 0.580 -0.633 -1.542", "H -0.622 0.513 -1.802", "H -2.177 -1.015 -1.263", "H -1.166 -1.863 -0.437", "H -2.005 1.633 0.474", "H -2.612 1.437 -0.911", "H 1.521 -1.620 2.755", "H 1.079 -2.179 1.370"], "saddle 4": ["N -0.658 1.637 0.456", "Si -1.870 0.499 0.689", "N -2.194 -0.462 -0.834", "F -3.243 1.367 0.724", "N -1.993 -0.525 2.019", "F 2.079 0.816 0.228", "F -0.190 -1.786 -1.793", "O 4.600 0.548 0.744", "O 1.522 0.207 -2.326", "O 0.443 -1.194 0.693", "H 0.340 1.405 0.390", "H 0.890 -0.540 -2.193", "H -2.495 0.160 -1.596", "H -1.354 -1.019 -1.229", "H -2.956 -1.138 -0.699", "H 0.318 -1.556 -0.217", "H 1.765 0.473 -1.406", "H 3.628 0.639 0.532", "H 4.911 -0.170 0.174", "H -0.885 2.505 -0.027", "H -1.205 -1.104 2.292", "H -2.590 -0.264 2.801", "H 1.139 -0.499 0.579"]}, "run_times": ["search by a learned potential (OrbMol-v2) plus a model of solvation, 4 runs (11 to 23 atoms): 122 to 1,093 s each on 16 vCPUs (AMD EPYC, Intel Xeon).", "convergence of saddles, with the descents to their ends, by B3LYP-D4 in C-PCM water, in PySCF, 12 runs (23 atoms): 220 to 866 s each on 8 vCPUs (AMD EPYC, Intel Xeon).", "relaxation of the lowest candidates by B3LYP-D4 in C-PCM water, in PySCF, 4 runs (23 atoms): 159 to 355 s each on 8 vCPUs (AMD EPYC).", "vibrations by B3LYP-D4 in C-PCM water, in PySCF, 8 runs (23 atoms): 389 to 786 s each on 16 vCPUs (AMD EPYC, Intel Xeon).", "def2-TZVPD single points in PySCF, in four functionals in SMD water, and in ωB97M-V also in C-PCM and a vacuum, 18 runs (2 to 23 atoms): 11 to 733 s each on 4 vCPUs (AMD EPYC, Intel Xeon).", "relaxation of the lowest candidates by B3LYP-D4 in C-PCM water, in PySCF, 8 runs (2 to 12 atoms): 12 to 130 s each on 4 vCPUs (AMD EPYC, Intel Xeon).", "vibrations by B3LYP-D4 in C-PCM water, in PySCF, 7 runs (2 to 12 atoms): 7 to 189 s each on 4 vCPUs (AMD EPYC, Intel Xeon).", "search by a learned potential (OrbMol-v2) plus a model of solvation, 3 runs (2 to 9 atoms): 11 to 204 s each on 4 vCPUs (AMD EPYC)."]}